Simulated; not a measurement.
{"formula": "Ba2Pd4ZnIn3", "space_group": "P-4m2", "property": "Bader charges", "method": {"name": "r²SCAN, with Bader's analysis of the density", "program": "our DFT code", "known_error": "In our tests on over 100 crystals, our DFT code's and VASP's mean charges of an element differed by 0.01 e in the median, and by about 0.3 e at most, in perchlorates, where our DFT code's match a calculation with all the electrons."}, "notes": ["Sites are numbered by element in the order of the structure's list, and are given only where an element's atoms differ by 0.05 e or more.", "A Bader charge is not an oxidation state: in a salt it's usually smaller, and in an alloy it also counts how the atoms share the space.", "Our own script averages the atoms' charges, and gives any maximum of the density on a bond between two like atoms of a non-metal or metalloid to those atoms.", "Electrons between the atoms, as in an electride, count as an atom's unless the density has a maximum there."], "values": {"mean_charges_e": {"Ba": 1.29, "Pd": -0.87, "Zn": 0.13, "In": 0.26}, "charges_of_unlike_sites_e": {"Pd1": -0.79, "Pd2": -0.79, "Pd3": -0.95}, "mean_basin_volumes_Å3": {"Ba": 26.6, "Pd": 25.2, "Zn": 18.4, "In": 22.5}}, "structure": {"cell": {"a": 4.798, "c": 10.417}, "sites": [["Ba", "2g", 0, 0.5, 0.2449], ["Pd", "1a", 0, 0, 0], ["Pd", "1b", 0.5, 0.5, 0], ["Pd", "2g", 0, 0.5, 0.6159], ["Zn", "1c", 0.5, 0.5, 0.5], ["In", "1d", 0, 0, 0.5], ["In", "2g", 0, 0.5, 0.8789]], "relaxed_in": "r²SCAN", "starting_structure": "a calculated one from the Alexandria database"}, "ground_state": {"method": "r²SCAN", "program": "our DFT code", "energy_above_hull_meV_per_atom": 50, "magnetic_order": "none"}, "run_times": {"this_property": ["Our DFT code, r²SCAN single point with Bader charges (10 atoms, 384 k-points): 47 s on 4 vCPUs (AMD EPYC)."]}}